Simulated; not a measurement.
{"formula": "SrCuInS3", "space_group": "P2_1/m", "property": "Seebeck coefficient against doping and temperature", "of": {"carriers": "holes"}, "method": {"name": "Boltzmann equation at a constant relaxation time, on HSE06's bands with spin–orbit coupling, as our own script fitted them to its levels and r²SCAN's", "program": "The DFT code and BoltzTraP2 26.3.1", "known_error": "In our tests on 16 doped crystals with gaps under 1 eV in r²SCAN, it missed 66 measured coefficients by 20 μV/K in the median, and nine in ten by under 70. Our checks add no k-points between the lines that a note describes, so a value can occasionally be off by several times what they show, above all where many bands cross near an edge, as in a supercell."}, "notes": ["Each mass is that of one parabolic band with as many holes and the same conductivity or Seebeck coefficient.", "While one sign of carrier conducts, the coefficient depends on how the relaxation time changes with energy, and not on its length. The second set of values has scattering in proportion to the density of states, which in doped crystals missed measurements by more, nearly always falling short, and sometimes had the wrong sign.", "The highest power factor is sought among the dopings of 10¹⁷ to 10²¹ per cm³ that give the coefficient the carriers' own sign, and leave the Fermi level within 0.5 eV of the gap.", "Doping only moves the Fermi level in the static crystal's bands, which is crude at 10²¹ per cm³. Phonon drag and polarons are left out, and whether the crystal can be so doped or so heated isn't calculated.", "The remaining notes are on the crystal's structure and ground state.", "r²SCAN puts Cu's and Ag's filled d levels too high, so such a compound's gap is typically 0.6 to 1.1 eV too narrow, and can close."], "caution": "Some of these results are doubtful; see the notes after them.", "structure": {"cell": {"a": 8.117, "b": 3.914, "c": 8.478, "beta": 104.28}, "sites": [["Sr", "2e", 0.1881, 0.25, 0.2435], ["Cu", "2e", 0.0696, 0.25, 0.5795], ["In", "2e", 0.667, 0.25, 0.1561], ["S", "2e", 0.1117, 0.25, 0.8631], ["S", "2e", 0.56, 0.25, 0.8422], ["S", "2e", 0.7754, 0.25, 0.4702]], "relaxed_in": "r²SCAN", "starting_structure": "a calculated one from the Open Quantum Materials Database"}, "values": {"net_doping_per_cm3": [1e+18, 1e+19, 1e+20, 1e+21], "seebeck_coefficient_microvolt_per_K": {"300 K": [640, 442, 242, 32], "600 K": [675, 476, 276, 60], "900 K": [693, 494, 294, 82]}, "seebeck_coefficient_with_scattering_by_density_of_states_microvolt_per_K": {"300 K": [667, 469, 272, 53], "600 K": [704, 506, 305, 77], "900 K": [712, 514, 314, 88]}, "seebeck_coefficient_by_axis_microvolt_per_K": {"best conducting": {"300 K": [642, 443, 243, 33], "600 K": [676, 477, 276, 60], "900 K": [692, 494, 294, 80]}, "second": {"300 K": [null, null, null, null], "600 K": [null, null, null, null], "900 K": [null, null, null, null]}, "third": {"300 K": [null, null, null, null], "600 K": [null, null, null, null], "900 K": [null, null, null, null]}}, "conductivity_over_relaxation_time_1e18_per_ohm_m_s": {"300 K": [0.023, 0.23, 2.2, 20], "600 K": [0.021, 0.21, 2.1, 18], "900 K": [0.02, 0.2, 1.9, 17]}, "conductivity_over_relaxation_time_by_axis_1e18_per_ohm_m_s": {"best conducting": {"300 K": [0.067, 0.67, 6.6, 59], "600 K": [0.062, 0.62, 6.2, 54], "900 K": [0.058, 0.58, 5.7, 50]}, "second": {"300 K": [null, null, null, null], "600 K": [null, null, null, null], "900 K": [null, null, null, null]}, "third": {"300 K": [null, null, null, null], "600 K": [null, null, null, null], "900 K": [null, null, null, null]}}, "undoped_seebeck_coefficient_microvolt_per_K": {"900 K": -488}, "undoped_seebeck_coefficient_with_scattering_by_density_of_states_microvolt_per_K": {"900 K": -872}, "undoped_seebeck_coefficient_by_axis_microvolt_per_K": {"best conducting": {"900 K": -114}, "second": {"900 K": -1003}, "third": {"900 K": -968}}, "undoped_conductivity_over_relaxation_time_1e18_per_ohm_m_s": {"900 K": 0.00024}, "undoped_conductivity_over_relaxation_time_by_axis_1e18_per_ohm_m_s": {"best conducting": {"900 K": 0.00042}, "second": {"900 K": 0.0002}, "third": {"900 K": 0.00011}}, "undoped_carriers_of_each_sign_per_cm3": {"900 K": 3000000000000000.0}, "fermi_level_below_the_valence_band_top_eV": {"300 K": [-0.14, -0.08, -0.02, 0.12], "600 K": [-0.32, -0.2, -0.07, 0.13], "900 K": [-0.5, -0.32, -0.14, 0.12]}, "conductivity_mass_in_electron_masses": {"300 K": [1.2, 1.2, 1.3, 1.4], "600 K": [1.3, 1.3, 1.3, 1.5], "900 K": [1.4, 1.4, 1.5, 1.7]}, "seebeck_mass_in_electron_masses": {"300 K": [3.1, 3.1, 2.9, 1.1], "600 K": [2.0, 2.0, 1.9, 1.0], "900 K": [1.6, 1.6, 1.5, 0.95]}, "highest_power_factor_over_relaxation_time_1e10_W_per_m_K2_s": {"300 K": 14, "600 K": 19, "900 K": 22}, "doping_at_that_power_factor_per_cm3": {"300 K": 2e+20, "600 K": 3e+20, "900 K": 3e+20}, "seebeck_coefficient_at_that_power_factor_microvolt_per_K": {"300 K": 181, "600 K": 190, "900 K": 191}, "gap_of_these_bands_eV": 1.67}, "ground_state": {"method": "r²SCAN", "program": "dft", "energy_above_hull_meV_per_atom": 48, "magnetic_order": "none"}, "notes_on_the_results": {"notes": ["The bands are r²SCAN's, corrected by a fit to HSE06's own levels at 38 k-points. Near the edges the fit misses a point that is left out of it by about 8 meV, on average.", "The bands have a gap of 1.67 eV, against a gap of 0.98 eV in r²SCAN with spin–orbit coupling.", "Within 0.3 eV of their top, the valence bands have maxima at the zone-boundary point k = (0, 0, 0.5) (one valley). Here k is in the reciprocal axes of the conventional cell. Valleys with a barrier of under 15 meV between them count as one. Where two bands cross, the interpolation can make the crossing look like a valley.", "The sums count the calculated bands' states within 1.2 eV of the band edges, with BoltzTraP2's limit on the Fermi function's argument (fd._FD_XMAX) set to 60. For the second set, our script finds the mean squared velocity at each energy in bins of 0.005 meV, on up to eight randomly shifted k-meshes.", "BoltzTraP2 interpolated the bands from 483 k-points that symmetry leaves distinct, and misses further points near the edges by about 1 meV. The crystal's lattice planes lie up to 8.2 Å apart, so each k-point near a band edge was put on a line of 12 across the zone, at right angles to those planes. As a check, the sums were repeated with lines of half as many, and with a Fourier series that is smoother from one line to the next, each time with other random shifts. That changes the given tables of Seebeck coefficients and conductivities by 2% or less, with a coefficient's size taken as at least 86 μV/K and at most 500. The values along an axis are null wherever it conducts under 2% as well as the best, since the fit's errors of a few meV can exceed the bands' own dispersion along it.", "The undoped values hang on the gap, and the coefficient above all on the assumption that electrons and holes have the same relaxation time. At 900 K they hold only for a perfect crystal, since a real one's defects can outnumber so few carriers. At 300 and 600 K so few carriers cross the gap that they aren't given.", "The values without an axis are for grains of all orientations side by side. In so low a symmetry the axes are the conductivity's principal ones, which are found anew at each doping and temperature. It can conduct under 5% as well along the second and along the third as it does at best, so the coefficient there is of little use."]}, "run_times": {"this_property": ["r²SCAN+SOC single point with band energies, 5 runs (12 atoms, 72 k-points): from 20 s (bands at 8 k-points) to 42 s (bands at 39 k-points) on 16 vCPUs (Intel Xeon), summing to 3.0 min.", "Gaussian-process model of a hybrid's correction to the bands, 3 runs: 1 s each on 4 vCPUs (Intel Xeon), summing to 3 s.", "HSE06+SOC single point with band energies, 2 runs (12 atoms, 18 k-points, light settings): 95 s (bands at 18 k-points) and 2.6 min (bands at 12 k-points) on 16 vCPUs.", "r²SCAN+SOC single point with band energies, 3 runs (12 atoms, 72 k-points, bands at 92 k-points): 35 to 44 s each on 16 vCPUs (Intel Xeon), summing to 2.0 min.", "BoltzTraP2, band interpolation and Boltzmann transport, 3 runs (12 atoms, 7 bands): from 11 s (483 irreducible k-points) to 12 s (365 irreducible k-points) on 4 vCPUs (Intel Xeon), summing to 34 s.", "BoltzTraP2, band interpolation and search for valleys (12 atoms, 7 bands, 213 irreducible k-points): 3 s on 4 vCPUs (Intel Xeon).", "Together these used 2.5 vCPU-hours."]}}